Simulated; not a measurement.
{"material": "monolayer arsenene on Cu(100)", "family": "contacts to monolayer semiconductors", "design": {"channel": "arsenene", "contact": "Cu", "face": "(100)"}, "system": "monolayer arsenene on Cu(100)", "channel": "arsenene", "contact": "Cu", "contact_structure": "fcc", "contact_face": "(100)", "method": "One unstrained sheet on a slab of the contact, relaxed in r²SCAN+rVV10 by our DFT code, with 0.1 eV of Gaussian smearing, from a structure that the learned potential PET-MAD had chosen and relaxed. The free sheet's HSE06 band edges, with spin–orbit shifts from r²SCAN in VASP, are placed by the electrostatic potential at the sheet's innermost atoms. The values are the cells' weighted mean.", "check_against_measurements": {"summary": "Against published spectra of 18 monolayers on clean conductors (such as those of Bruix et al.), hole barriers were 0.20 eV off (root mean square, and 0.64 at worst), and the change from one channel to another 0.13 eV off, while three monolayer transistors' electron barriers (Xing et al. and Liu et al.) were 0.16 to 0.63 eV under the calculated ones. The change from one contact to another is much less sure: in those spectra it was 0.23 eV off, no better than predicting no change (0.20), and in devices, mostly of thicker flakes that were calculated as one sheet, it was 0.34 eV off against 0.42, a gain that rests on one laboratory's series, with only 5 of 14 large calculated changes measured at half their size or more. One more measured contact gave no result, as its relaxation didn't settle. A later comparison, with one spectrum each of MoSSe, WSSe, PtTe₂, phosphorene, arsenene and PbI₂ (such as that of Sakano et al.), was worse: their hole barriers were 0.38 eV off (0.73 for phosphorene), and a change of channel 0.41 eV, against 0.73 for predicting none. Beyond those, only the dichalcogenides of Mo and W, PtSe₂, InSe and GaSe were compared. The other properties, the metallic compounds and most of the other contacts weren't.", "properties": {"electron barrier": {"bar": "missed, with an error of 0.23 eV in a change of contact in spectra, against 0.20 for predicting no change, though it met the bar in devices and, over all the spectra, for a change of channel", "least_change_taken_as_resolved": "0.45 eV"}, "hole barrier": {"bar": "missed, with an error of 0.23 eV in a change of contact in spectra, against 0.20 for predicting no change, though it met the bar in devices and, over all the spectra, for a change of channel", "least_change_taken_as_resolved": "0.45 eV"}}, "failed": {"a barrier's change between two contacts, against spectra": "an error in a change of 0.23 eV, against a bar of 0.40 and 0.20 for predicting no change, though it beat that against devices"}}, "limits": "This is an ideal, clean and static contact to an undoped sheet, unlike a metal that is evaporated straight onto one. The free sheet's edges are moved rigidly, which leaves out the contact's screening of the gap and the mixing of their states. Barriers read from transistors can be far lower. Only pure Fe, Co and Ni have spin, and no charge density wave is looked for, though a contact's free top layer can relax into one. The sheet can shift one thin slab's work function by up to about 0.3 eV.", "caution": "Some of these results are doubtful; see the notes after them.", "definitions": "The electron barrier is the sheet's conduction edge less the Fermi level, and the hole barrier the Fermi level less its valence edge. The spacing is between the two facing planes of atoms. The work of separation parts the two without letting either relax.", "free_sheet": {"structure": "buckled honeycomb", "lattice_A": [3.559, 3.559], "ionisation_energy_eV": 5.683, "electron_affinity_eV": 3.578}, "values": {"electron_barrier_eV": 0.707, "hole_barrier_eV": 1.397, "work_function_of_slab_underside_eV": 4.676, "vacuum_level_change_on_adding_sheet_eV": -0.295, "rigid_work_of_separation_J_per_m2": 1.29, "spacing_between_outer_planes_A": 2.231}, "cells": [{"contact_thickness": "5 planes", "contact_strains": [-0.0004, -0.0107], "area_A2": 87.78, "weight": 0.5, "values": {"electron_barrier_eV": 0.728, "hole_barrier_eV": 1.377, "work_function_of_slab_underside_eV": 4.687, "vacuum_level_change_on_adding_sheet_eV": -0.292, "rigid_work_of_separation_J_per_m2": 1.269, "spacing_between_outer_planes_A": 2.233}, "largest_force_eV_per_A": 0.028, "structure_from_learned_potential": {"cell_A": [[3.559, 0.0, 0.0], [0.0, 24.66, 0.0], [0.0, 0.0, 24.977]], "symbols": ["As", "As", "As", "As", "As", "As", "As", "As", "As", "As", "As", "As", "As", "As", "As", "As", "Cu", "Cu", "Cu", "Cu", "Cu", "Cu", "Cu", "Cu", "Cu", "Cu", "Cu", "Cu", "Cu", "Cu", "Cu", "Cu", "Cu", "Cu", "Cu", "Cu", "Cu", "Cu", "Cu", "Cu", "Cu", "Cu", "Cu", "Cu", "Cu", "Cu", "Cu", "Cu", "Cu", "Cu", "Cu", "Cu", "Cu", "Cu", "Cu", "Cu", "Cu", "Cu", "Cu", "Cu", "Cu", "Cu", "Cu", "Cu", "Cu", "Cu", "Cu", "Cu", "Cu", "Cu", "Cu", "Cu", "Cu", "Cu", "Cu", "Cu", "Cu", "Cu", "Cu", "Cu", "Cu", "Cu", "Cu", "Cu", "Cu", "Cu"], "positions_A": [[0.019, 0.352, 16.499], [1.799, 1.522, 17.742], [1.809, 3.579, 16.237], [3.586, 4.492, 17.789], [0.005, 6.605, 16.555], [1.783, 7.587, 17.978], [1.79, 9.554, 16.434], [3.569, 10.72, 17.691], [0.04, 12.825, 16.336], [1.815, 13.723, 17.881], [1.799, 15.8, 16.578], [3.578, 16.846, 17.936], [0.018, 18.817, 16.349], [1.795, 19.907, 17.71], [1.799, 22.048, 16.46], [3.576, 22.994, 17.944], [1.779, 1.76, 14.133], [0.001, 0.009, 14.176], [1.78, 5.281, 14.172], [-0.001, 3.499, 14.172], [1.781, 8.835, 14.168], [0.001, 7.03, 14.203], [1.779, 12.326, 14.175], [-0.0, 10.575, 14.115], [1.783, 15.861, 14.207], [0.002, 14.086, 14.171], [1.78, 19.384, 14.125], [0.003, 17.648, 14.164], [1.782, 22.876, 14.184], [0.002, 21.141, 14.16], [0.0, 1.762, 12.383], [1.78, 0.0, 12.383], [0.0, 5.284, 12.383], [1.78, 3.523, 12.383], [0.0, 8.807, 12.383], [1.78, 7.046, 12.383], [0.0, 12.33, 12.383], [1.78, 10.569, 12.383], [0.0, 15.853, 12.383], [1.78, 14.092, 12.383], [0.0, 19.376, 12.383], [1.78, 17.614, 12.383], [0.0, 22.899, 12.383], [1.78, 21.138, 12.383], [1.78, 1.762, 10.571], [0.0, 0.0, 10.571], [1.78, 5.284, 10.571], [0.0, 3.523, 10.571], [1.78, 8.807, 10.571], [0.0, 7.046, 10.571], [1.78, 12.33, 10.571], [0.0, 10.569, 10.571], [1.78, 15.853, 10.571], [0.0, 14.092, 10.571], [1.78, 19.376, 10.571], [0.0, 17.614, 10.571], [1.78, 22.899, 10.571], [0.0, 21.138, 10.571], [0.0, 1.762, 8.752], [1.78, 0.0, 8.752], [0.0, 5.284, 8.752], [1.78, 3.523, 8.752], [0.0, 8.807, 8.752], [1.78, 7.046, 8.752], [0.0, 12.33, 8.752], [1.78, 10.569, 8.752], [0.0, 15.853, 8.752], [1.78, 14.092, 8.752], [0.0, 19.376, 8.752], [1.78, 17.614, 8.752], [0.0, 22.899, 8.752], [1.78, 21.138, 8.752], [1.78, 1.762, 7.0], [0.0, 0.0, 7.0], [1.78, 5.284, 7.0], [0.0, 3.523, 7.0], [1.78, 8.807, 7.0], [0.0, 7.046, 7.0], [1.78, 12.33, 7.0], [0.0, 10.569, 7.0], [1.78, 15.853, 7.0], [0.0, 14.092, 7.0], [1.78, 19.376, 7.0], [0.0, 17.614, 7.0], [1.78, 22.899, 7.0], [0.0, 21.138, 7.0]]}, "structure_after_dft": {"cell_A": [[3.559, 0.0, 0.0], [0.0, 24.66, 0.0], [0.0, 0.0, 24.977]], "symbols": ["As", "As", "As", "As", "As", "As", "As", "As", "As", "As", "As", "As", "As", "As", "As", "As", "Cu", "Cu", "Cu", "Cu", "Cu", "Cu", "Cu", "Cu", "Cu", "Cu", "Cu", "Cu", "Cu", "Cu", "Cu", "Cu", "Cu", "Cu", "Cu", "Cu", "Cu", "Cu", "Cu", "Cu", "Cu", "Cu", "Cu", "Cu", "Cu", "Cu", "Cu", "Cu", "Cu", "Cu", "Cu", "Cu", "Cu", "Cu", "Cu", "Cu", "Cu", "Cu", "Cu", "Cu", "Cu", "Cu", "Cu", "Cu", "Cu", "Cu", "Cu", "Cu", "Cu", "Cu", "Cu", "Cu", "Cu", "Cu", "Cu", "Cu", "Cu", "Cu", "Cu", "Cu", "Cu", "Cu", "Cu", "Cu", "Cu", "Cu"], "positions_A": [[0.013, 0.332, 16.512], [1.793, 1.506, 17.729], [1.811, 3.525, 16.138], [3.591, 4.444, 17.687], [0.015, 6.606, 16.554], [1.794, 7.574, 17.979], [1.795, 9.533, 16.44], [3.574, 10.704, 17.682], [0.014, 12.785, 16.278], [1.793, 13.696, 17.823], [1.79, 15.791, 16.554], [3.57, 16.876, 17.865], [0.012, 18.86, 16.269], [1.792, 19.913, 17.664], [1.796, 22.068, 16.471], [3.576, 22.995, 17.956], [1.778, 1.766, 14.161], [-0.0, 0.004, 14.172], [1.781, 5.288, 14.16], [-0.002, 3.51, 14.172], [1.78, 8.818, 14.163], [0.002, 7.034, 14.206], [1.779, 12.333, 14.173], [-0.001, 10.576, 14.148], [1.78, 15.854, 14.19], [0.0, 14.099, 14.161], [1.779, 19.359, 14.172], [-0.001, 17.614, 14.148], [1.78, 22.882, 14.192], [-0.001, 21.136, 14.15], [0.0, 1.762, 12.38], [1.78, 0.0, 12.38], [0.0, 5.284, 12.38], [1.78, 3.523, 12.38], [0.0, 8.807, 12.38], [1.78, 7.046, 12.38], [0.0, 12.33, 12.38], [1.78, 10.569, 12.38], [0.0, 15.853, 12.38], [1.78, 14.092, 12.38], [0.0, 19.376, 12.38], [1.78, 17.614, 12.38], [0.0, 22.899, 12.38], [1.78, 21.138, 12.38], [1.78, 1.762, 10.572], [0.0, 0.0, 10.572], [1.78, 5.284, 10.572], [0.0, 3.523, 10.572], [1.78, 8.807, 10.572], [0.0, 7.046, 10.572], [1.78, 12.33, 10.572], [0.0, 10.569, 10.572], [1.78, 15.853, 10.572], [0.0, 14.092, 10.572], [1.78, 19.376, 10.572], [0.0, 17.614, 10.572], [1.78, 22.899, 10.572], [0.0, 21.138, 10.572], [0.0, 1.762, 8.769], [1.78, 0.0, 8.769], [0.0, 5.284, 8.769], [1.78, 3.523, 8.769], [0.0, 8.807, 8.769], [1.78, 7.046, 8.769], [0.0, 12.33, 8.769], [1.78, 10.569, 8.769], [0.0, 15.853, 8.769], [1.78, 14.092, 8.769], [0.0, 19.376, 8.769], [1.78, 17.614, 8.769], [0.0, 22.899, 8.769], [1.78, 21.138, 8.769], [1.78, 1.762, 7.02], [0.0, 0.0, 7.02], [1.78, 5.284, 7.02], [0.0, 3.523, 7.02], [1.78, 8.807, 7.02], [0.0, 7.046, 7.02], [1.78, 12.33, 7.02], [0.0, 10.569, 7.02], [1.78, 15.853, 7.02], [0.0, 14.092, 7.02], [1.78, 19.376, 7.02], [0.0, 17.614, 7.02], [1.78, 22.899, 7.02], [0.0, 21.138, 7.02]]}}, {"contact_thickness": "6 planes", "contact_strains": [-0.0004, -0.0107], "area_A2": 87.78, "weight": 0.5, "values": {"electron_barrier_eV": 0.687, "hole_barrier_eV": 1.418, "work_function_of_slab_underside_eV": 4.665, "vacuum_level_change_on_adding_sheet_eV": -0.299, "rigid_work_of_separation_J_per_m2": 1.311, "spacing_between_outer_planes_A": 2.23}, "largest_force_eV_per_A": 0.015, "structure_from_learned_potential": {"cell_A": [[3.559, 0.0, 0.0], [0.0, 24.66, 0.0], [0.0, 0.0, 26.783]], "symbols": ["As", "As", "As", "As", "As", "As", "As", "As", "As", "As", "As", "As", "As", "As", "As", "As", "Cu", "Cu", "Cu", "Cu", "Cu", "Cu", "Cu", "Cu", "Cu", "Cu", "Cu", "Cu", "Cu", "Cu", "Cu", "Cu", "Cu", "Cu", "Cu", "Cu", "Cu", "Cu", "Cu", "Cu", "Cu", "Cu", "Cu", "Cu", "Cu", "Cu", "Cu", "Cu", "Cu", "Cu", "Cu", "Cu", "Cu", "Cu", "Cu", "Cu", "Cu", "Cu", "Cu", "Cu", "Cu", "Cu", "Cu", "Cu", "Cu", "Cu", "Cu", "Cu", "Cu", "Cu", "Cu", "Cu", "Cu", "Cu", "Cu", "Cu", "Cu", "Cu", "Cu", "Cu", "Cu", "Cu", "Cu", "Cu", "Cu", "Cu", "Cu", "Cu", "Cu", "Cu", "Cu", "Cu", "Cu", "Cu", "Cu", "Cu", "Cu", "Cu", "Cu", "Cu"], "positions_A": [[3.557, 24.209, 18.362], [5.336, 25.196, 19.783], [5.341, 27.164, 18.242], [7.12, 28.327, 19.502], [3.563, 30.429, 18.139], [5.34, 31.33, 19.683], [5.338, 33.41, 18.386], [7.117, 34.457, 19.743], [3.562, 36.427, 18.153], [5.339, 37.513, 19.515], [5.339, 39.654, 18.264], [7.117, 40.6, 19.749], [3.561, 42.62, 18.311], [5.34, 43.78, 19.562], [5.342, 45.83, 18.044], [7.119, 46.75, 19.59], [1.781, 1.788, 15.973], [0.001, -0.017, 16.01], [1.78, 5.278, 15.983], [0.001, 3.528, 15.919], [1.781, 8.815, 16.014], [0.001, 7.041, 15.977], [1.781, 12.337, 15.93], [0.002, 10.602, 15.97], [1.781, 15.83, 15.988], [0.001, 14.094, 15.968], [1.781, 19.378, 15.94], [0.001, 17.625, 15.983], [1.781, 22.896, 15.978], [0.0, 21.116, 15.977], [0.0, 1.762, 14.187], [1.78, 0.0, 14.187], [0.0, 5.284, 14.187], [1.78, 3.523, 14.187], [0.0, 8.807, 14.187], [1.78, 7.046, 14.187], [0.0, 12.33, 14.187], [1.78, 10.569, 14.187], [0.0, 15.853, 14.187], [1.78, 14.092, 14.187], [0.0, 19.376, 14.187], [1.78, 17.614, 14.187], [0.0, 22.899, 14.187], [1.78, 21.138, 14.187], [1.78, 1.762, 12.378], [0.0, 0.0, 12.378], [1.78, 5.284, 12.378], [0.0, 3.523, 12.378], [1.78, 8.807, 12.378], [0.0, 7.046, 12.378], [1.78, 12.33, 12.378], [0.0, 10.569, 12.378], [1.78, 15.853, 12.378], [0.0, 14.092, 12.378], [1.78, 19.376, 12.378], [0.0, 17.614, 12.378], [1.78, 22.899, 12.378], [0.0, 21.138, 12.378], [0.0, 1.762, 10.57], [1.78, 0.0, 10.57], [0.0, 5.284, 10.57], [1.78, 3.523, 10.57], [0.0, 8.807, 10.57], [1.78, 7.046, 10.57], [0.0, 12.33, 10.57], [1.78, 10.569, 10.57], [0.0, 15.853, 10.57], [1.78, 14.092, 10.57], [0.0, 19.376, 10.57], [1.78, 17.614, 10.57], [0.0, 22.899, 10.57], [1.78, 21.138, 10.57], [1.78, 1.762, 8.753], [0.0, 0.0, 8.753], [1.78, 5.284, 8.753], [0.0, 3.523, 8.753], [1.78, 8.807, 8.753], [0.0, 7.046, 8.753], [1.78, 12.33, 8.753], [0.0, 10.569, 8.753], [1.78, 15.853, 8.753], [0.0, 14.092, 8.753], [1.78, 19.376, 8.753], [0.0, 17.614, 8.753], [1.78, 22.899, 8.753], [0.0, 21.138, 8.753], [0.0, 1.762, 7.0], [1.78, 24.66, 7.0], [0.0, 5.284, 7.0], [1.78, 3.523, 7.0], [0.0, 8.807, 7.0], [1.78, 7.046, 7.0], [0.0, 12.33, 7.0], [1.78, 10.569, 7.0], [0.0, 15.853, 7.0], [1.78, 14.092, 7.0], [0.0, 19.376, 7.0], [1.78, 17.614, 7.0], [0.0, 22.899, 7.0], [1.78, 21.138, 7.0]]}, "structure_after_dft": {"cell_A": [[3.559, 0.0, 0.0], [0.0, 24.66, 0.0], [0.0, 0.0, 26.783]], "symbols": ["As", "As", "As", "As", "As", "As", "As", "As", "As", "As", "As", "As", "As", "As", "As", "As", "Cu", "Cu", "Cu", "Cu", "Cu", "Cu", "Cu", "Cu", "Cu", "Cu", "Cu", "Cu", "Cu", "Cu", "Cu", "Cu", "Cu", "Cu", "Cu", "Cu", "Cu", "Cu", "Cu", "Cu", "Cu", "Cu", "Cu", "Cu", "Cu", "Cu", "Cu", "Cu", "Cu", "Cu", "Cu", "Cu", "Cu", "Cu", "Cu", "Cu", "Cu", "Cu", "Cu", "Cu", "Cu", "Cu", "Cu", "Cu", "Cu", "Cu", "Cu", "Cu", "Cu", "Cu", "Cu", "Cu", "Cu", "Cu", "Cu", "Cu", "Cu", "Cu", "Cu", "Cu", "Cu", "Cu", "Cu", "Cu", "Cu", "Cu", "Cu", "Cu", "Cu", "Cu", "Cu", "Cu", "Cu", "Cu", "Cu", "Cu", "Cu", "Cu", "Cu", "Cu"], "positions_A": [[3.56, 24.208, 18.354], [5.34, 25.176, 19.776], [5.34, 27.143, 18.236], [7.12, 28.317, 19.48], [3.558, 30.393, 18.076], [5.338, 31.309, 19.632], [5.338, 33.397, 18.355], [7.118, 34.477, 19.669], [3.559, 36.464, 18.071], [5.338, 37.521, 19.469], [5.34, 39.673, 18.267], [7.12, 40.604, 19.756], [3.56, 42.603, 18.312], [5.34, 43.777, 19.533], [5.345, 45.793, 17.949], [7.125, 46.714, 19.508], [1.78, 1.773, 15.964], [0.0, -0.014, 16.007], [1.78, 5.287, 15.977], [0.0, 3.534, 15.954], [1.78, 8.805, 15.992], [-0.0, 7.051, 15.967], [1.78, 12.319, 15.97], [-0.0, 10.571, 15.952], [1.78, 15.833, 15.995], [-0.0, 14.09, 15.959], [1.779, 19.383, 15.964], [-0.0, 17.616, 15.975], [1.78, 22.902, 15.969], [-0.001, 21.127, 15.971], [0.0, 1.762, 14.182], [1.78, 0.0, 14.182], [0.0, 5.284, 14.182], [1.78, 3.523, 14.182], [0.0, 8.807, 14.182], [1.78, 7.046, 14.182], [0.0, 12.33, 14.182], [1.78, 10.569, 14.182], [0.0, 15.853, 14.182], [1.78, 14.092, 14.182], [0.0, 19.376, 14.182], [1.78, 17.614, 14.182], [0.0, 22.899, 14.182], [1.78, 21.138, 14.182], [1.78, 1.762, 12.373], [0.0, 0.0, 12.373], [1.78, 5.284, 12.373], [0.0, 3.523, 12.373], [1.78, 8.807, 12.373], [0.0, 7.046, 12.373], [1.78, 12.33, 12.373], [0.0, 10.569, 12.373], [1.78, 15.853, 12.373], [0.0, 14.092, 12.373], [1.78, 19.376, 12.373], [0.0, 17.614, 12.373], [1.78, 22.899, 12.373], [0.0, 21.138, 12.373], [0.0, 1.762, 10.576], [1.78, 0.0, 10.576], [0.0, 5.284, 10.576], [1.78, 3.523, 10.576], [0.0, 8.807, 10.576], [1.78, 7.046, 10.576], [0.0, 12.33, 10.576], [1.78, 10.569, 10.576], [0.0, 15.853, 10.576], [1.78, 14.092, 10.576], [0.0, 19.376, 10.576], [1.78, 17.614, 10.576], [0.0, 22.899, 10.576], [1.78, 21.138, 10.576], [1.78, 1.762, 8.774], [0.0, 0.0, 8.774], [1.78, 5.284, 8.774], [0.0, 3.523, 8.774], [1.78, 8.807, 8.774], [0.0, 7.046, 8.774], [1.78, 12.33, 8.774], [0.0, 10.569, 8.774], [1.78, 15.853, 8.774], [0.0, 14.092, 8.774], [1.78, 19.376, 8.774], [0.0, 17.614, 8.774], [1.78, 22.899, 8.774], [0.0, 21.138, 8.774], [0.0, 1.762, 7.024], [1.78, 24.66, 7.024], [0.0, 5.284, 7.024], [1.78, 3.523, 7.024], [0.0, 8.807, 7.024], [1.78, 7.046, 7.024], [0.0, 12.33, 7.024], [1.78, 10.569, 7.024], [0.0, 15.853, 7.024], [1.78, 14.092, 7.024], [0.0, 19.376, 7.024], [1.78, 17.614, 7.024], [0.0, 22.899, 7.024], [1.78, 21.138, 7.024]]}}], "notes_on_the_results": {"notes": ["the sheet is chemically bound, by over 1 J/m², so mixed states may lie in its gap, and the barriers only say where the free sheet's edges would lie"]}, "run_times": ["starting structure from the learned potential PET-MAD, 2 runs (86 to 100 atoms): 82 to 93 s each on 16 vCPUs (AMD EPYC).", "r²SCAN+rVV10 relaxation in our DFT code (86 atoms): 2,782 s on 16 vCPUs (Intel Xeon).", "r²SCAN+rVV10 single point in our DFT code, 2 runs (86 to 100 atoms): 175 to 232 s each on 60 vCPUs (AMD EPYC).", "r²SCAN+rVV10 single points on the whole and its two parts in our DFT code (86 atoms): 321 s on 16 vCPUs (AMD EPYC).", "r²SCAN+rVV10 relaxation in our DFT code (100 atoms): 585 s on 60 vCPUs (AMD EPYC).", "r²SCAN+rVV10 single points on the whole and its two parts in our DFT code (100 atoms): 217 s on 60 vCPUs (AMD EPYC)."]}